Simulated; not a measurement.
{"formula": "Rb3LaSb2O8", "space_group": "P-3m1", "property": "band gap", "method": {"name": "HSE06, without phonons or spin–orbit coupling, but for the values that name the coupling", "program": "dft", "known_error": "In our tests on crystals other than halides to which it gave 4 to 6 eV, HSE06 missed 14 measured band gaps by 0.4 eV on average, nearly always too narrow, and 28 edges of absorption by as much, either way."}, "notes": ["The change that spin–orbit coupling makes to the gap is from HSE06 made self-consistent with it."], "structure": {"cell": {"a": 6.299, "c": 8.021}, "sites": [["Rb", "1a", 0, 0, 0], ["Rb", "2d", "1/3", "2/3", 0.3304], ["La", "1b", 0, 0, 0.5], ["Sb", "2d", "1/3", "2/3", 0.7762], ["O", "2d", "1/3", "2/3", 1.0057], ["O", "6i", 0.1749, 0.8251, 0.6793]], "relaxed_in": "r²SCAN", "starting_structure": "a calculated one from the Alexandria database"}, "values": {"band_gap_eV": 4.64, "gap_type": "indirect, but nearly direct", "valence_top_at": "K", "conduction_bottom_at": "Γ", "least_direct_gap_eV": 4.67, "least_direct_gap_at": "Γ", "band_gap_with_spin_orbit_eV": 4.64, "gap_type_with_spin_orbit": "direct, or nearly so", "least_direct_gap_with_spin_orbit_eV": 4.64}, "ground_state": {"method": "r²SCAN", "program": "dft", "energy_above_hull_meV_per_atom": 59, "band_gap_eV": 3.55, "band_gap_with_spin_orbit_eV": 3.55, "magnetic_order": "none"}, "run_times": {"this_property": ["HSE06 single point with band energies (14 atoms, 18 k-points, bands at 3 k-points): 27 s on 16 vCPUs (Intel Xeon).", "HSE06 single point (14 atoms, 18 k-points): 8 s on 16 vCPUs (Intel Xeon).", "HSE06+SOC single point (14 atoms, 18 k-points): 63 s on 16 vCPUs (Intel Xeon).", "Together these used 26 vCPU-minutes."]}}